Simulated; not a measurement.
{"formula": "Ge2SiO6", "space_group": "C2/c", "property": "point defect", "of": {"defect": "Al on Si's site"}, "method": {"name": "DD-RSH-CAM supercell at one k-point, with the atoms held where r²SCAN left them after a search in PBEsol, and corrected for its size", "program": "VASP 6.6.1, with our DFT code for the band gap and the permittivities, and pydefect 0.10.1 for the correction", "known_error": "Four deep acceptors' levels were 0.4 to 1.2 eV deeper than measured."}, "notes": ["Charges from +1 to −1 were calculated, in a supercell of 72 atoms whose images lie 10.6 Å apart. There, at one mean-value k-point, away from Γ, VASP relaxed eight defect structures with PBEsol, and then, with r²SCAN, the best at each charge that the defect held. A relaxation stops, often at its first step in the second functional, once it is predicted to gain under 4 meV more in the first or 8 meV in the second, and that gain is counted. One that runs out of steps may have up to 50 meV left. The size correction (after Kumagai and Oba) uses a static permittivity of 4.0 to 5.1 by axis.", "Only the nearest neighbours are listed, so longer bonds may be left out.", "In our tests on nine oxides of Zn, Cd or main-group metals, DD-RSH-CAM's gap was always wider than the measured one, by 0.7 eV on average. So this gap may be too wide, and levels may lie nearer one edge or both than is given.", "The remaining notes are on the crystal's structure and ground state.", "The crystal's structure is within 0.1 Å of space group Ibam.", "The gap in r²SCAN is typically 20 to 30% too narrow, by our tests."], "caution": "Some of these results are doubtful; see the notes after them.", "values": {"host_band_gap_eV": 9.04, "stable_charges": [0, -1], "further_charges_may_be_stable": true, "transition_levels": [{"charges": "0/-1", "above_valence_band_eV": 3.52, "below_conduction_band_eV": 5.51}]}, "structure": {"cell": {"a": 10.689, "b": 11.198, "c": 5.162, "beta": 118.77}, "sites": [["Ge", "8f", 0.2495, 0.0839, 0.378], ["Si", "4e", 0, 0.2509, 0.25], ["O", "8f", 0.0983, 0.3329, 0.537], ["O", "8f", 0.0989, 0.169, 0.1604], ["O", "8f", 0.2485, 0.0496, 0.7076]], "relaxed_in": "r²SCAN", "starting_structure": "a calculated one from the Alexandria database"}, "ground_state": {"method": "r²SCAN", "program": "our DFT code", "energy_above_hull_meV_per_atom": 76, "magnetic_order": "none"}, "notes_on_the_results": {"notes": ["VASP then ran DD-RSH-CAM on three of the defect's structures and on the perfect cell, with the atoms held. Those are the states that were stable in r²SCAN or might become so, and the hybrid hasn't tested any other charge. The valence-band top is the perfect cell's highest level, moved by r²SCAN's step from its k-point to the true top, and the gap of 9.0 eV is DD-RSH-CAM's by our DFT code. DD-RSH-CAM's share of exact exchange falls from 100% at short range to 40% at long range, which is the inverse of the crystal's electronic permittivity, and is half way between at 0.4 Å.", "As the Fermi level rises through the gap, the defect's charge goes from 0 to −1. (0/−1) lies 3.52 eV above the valence-band top and 5.51 eV below the conduction-band bottom. No positive state was found to be stable in the gap (but no starting structure put a second hole into the first one's distortion).", "Counting from the valence-band top, the study from r²SCAN's energies, in HSE06's gap of 5.9 eV, has (0/−1) at 2.37 eV. That puts (0/−1) 3.53 eV below HSE06's conduction-band bottom. That study's energy at a charge of 0 isn't plain r²SCAN's, whose self-interaction tends to spread a carrier. The trapped hole's energy is taken from its orbital, as calculated in the same structure without that carrier.", "At a charge of −1, it has 4 O at 1.74 Å, where Si had 4 O at 1.63 Å. At a charge of 0, with one unpaired electron and 80% of the atoms' spin on one O, it has 4 O at 1.71 to 1.82 Å, where Si had 4 O at 1.63 Å.", "At a charge of 0, DD-RSH-CAM leaves a force of 1.5 eV/Å, net of any in the perfect cell, on an atom, so that state might gain up to some tenths of an eV by relaxing. With self-interaction taken out, the study in r²SCAN traps a hole 2.37 eV from the valence-band top, at a charge of 0. Methods can differ by half an eV or more on such a carrier, even on one structure."]}, "run_times": {"this_property": ["Our DFT code, r²SCAN DFPT permittivity and Born charges with their ground state (18 atoms, 45 k-points, further k-points of its own for the field's response): 22 s on 16 vCPUs (AMD EPYC).", "Our DFT code, RPA@r²SCAN dielectric matrix at one q-point with its ground state (18 atoms, 2 k-points, 1,130 empty bands, 150 eV screening cutoff): 23 s on 16 vCPUs (AMD EPYC).", "Our DFT code, DD-RSH-CAM single point (18 atoms, 18 k-points): 41 s on 16 vCPUs (AMD EPYC).", "Our DFT code, DD-RSH-CAM's screened stand-in single point with band energies (18 atoms, 18 k-points, bands at 1 k-point): 40 s on 16 vCPUs (Intel Xeon).", "Our DFT code, r²SCAN single point, 2 runs (18 atoms): 11 s (45 k-points) and 33 s (144 k-points) on 4 vCPUs (Intel Xeon).", "Our DFT code, HSE06 single point with band energies (18 atoms, 18 k-points, bands at 1 k-point): 44 s on 16 vCPUs (AMD EPYC).", "Our DFT code, r²SCAN single point with band energies (18 atoms, 81 k-points, bands at 4 k-points): 22 s on 4 vCPUs (Intel Xeon Platinum 8488C).", "Our DFT code, r²SCAN DFPT Γ-point phonons, permittivity and Born charges with their ground state (18 atoms, 45 k-points, further k-points of its own for the field's response): 25 s on 16 vCPUs (AMD EPYC).", "pydefect, finite-size charge corrections, 16 runs: 2 to 5 s each on 4 vCPUs, summing to 54 s.", "Its runs, timed or not, include those on the perfect crystal, and the semilocal search for the defect's structures."]}}